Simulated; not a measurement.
{"formula": "BaUO2(PO4)F", "space_group": "P2_1/c", "property": "band gap", "method": {"name": "HSE06, without phonons or spin–orbit coupling, but for the values that name the coupling", "program": "dft", "known_error": ""}, "notes": ["HSE06's band edges were sought on its k-mesh, at points where the ground state's bands lie at or near their edges, and where its own levels pointed to a narrower gap. So a place that symmetry doesn't fix is usually taken from those bands, and is only rough.", "The change that spin–orbit coupling makes to the gap is from HSE06 made self-consistent with it.", "HSE06's band edges weren't searched for again with the coupling, so its gap with that may really be narrower.", "Coordinates of k are in the reciprocal axes of the conventional cell."], "caution": "The crystal's structure or ground state is in some doubt; see the notes after the results.", "values": {"band_gap_eV": 4.27, "gap_type": "direct", "valence_top_at": "near k = (0.06, 0, −0.4)", "conduction_bottom_at": "near k = (0.06, 0, −0.4)", "least_direct_gap_eV": 4.27, "band_gap_with_spin_orbit_eV": 3.99, "least_direct_gap_with_spin_orbit_eV": 3.99}, "structure": {"cell": {"a": 6.679, "b": 8.315, "c": 10.913, "beta": 92.6}, "sites": [["Ba", "4e", 0.1678, 0.2299, 0.4917], ["U", "4e", 0.393, 0.6153, 0.2634], ["P", "4e", 0.0908, 0.5378, 0.7338], ["O", "4e", 0.0464, 0.5371, 0.8686], ["O", "4e", 0.0942, 0.5139, 0.3484], ["O", "4e", 0.1483, 0.7075, 0.6893], ["O", "4e", 0.2607, 0.0829, 0.208], ["O", "4e", 0.3867, 0.5264, 0.1139], ["O", "4e", 0.4225, 0.706, 0.4116], ["F", "4e", 0.4424, 0.1586, 0.8225]], "relaxed_in": "r²SCAN", "starting_structure": "a measured one from the Crystallography Open Database"}, "ground_state": {"method": "r²SCAN", "program": "dft", "energy_above_hull_meV_per_atom": 0, "band_gap_eV": 2.53, "band_gap_with_spin_orbit_eV": 2.24, "magnetic_order": "none"}, "notes_on_the_results": {"notes": ["The conduction bands are as low at the zone-boundary point k = (0.5, 0, 0), to within 0.01 eV.", "A uranyl group also absorbs light from about 2.5 eV (Skrodzki et al., 2018, Sci. Rep. 8, 11629), by an excitation within the group, which a band gap leaves out.", "The remaining notes are on the crystal's structure and ground state.", "The ground state's band edges weren't searched for again with spin–orbit coupling, so its gap with that may be too wide."]}, "run_times": {"this_property": ["HSE06 single point with band energies (40 atoms, 24 k-points, bands at 5 k-points): 7.5 min on 32 vCPUs (AMD EPYC).", "HSE06 single point with band energies (40 atoms, 8 k-points, bands at 3 k-points): 3.9 min on 16 vCPUs (AMD EPYC).", "HSE06+SOC single point with band energies (40 atoms, 8 k-points, bands at 3 k-points): 3.1 h on 8 vCPUs (AMD EPYC).", "Together these used 30 vCPU-hours."]}}